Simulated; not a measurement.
{"formula": "GaAl3N4", "space_group": "Cm", "property": "point defect", "of": {"defect": "C on N's site", "site": ["N", "2a", 0.4357, 0, 0.7633]}, "method": {"name": "HSE06 supercell at one k-point, with the atoms held where r²SCAN left them after a search in PBEsol, and corrected for its size", "program": "VASP 6.6.1, with our DFT code for the band gap and the permittivities, and pydefect 0.10.1 for the correction", "known_error": "Only two deep acceptors' levels were checked, which were 0.06 and 0.13 eV deeper than measured; it binds localised holes less deeply than our study in r²SCAN, by up to 2 eV in the widest gaps."}, "notes": ["VASP then ran HSE06 on six of the defect's structures and on the perfect cell, with the atoms held. Those are the states that were stable in r²SCAN or might become so, and the hybrid hasn't tested any other charge. The valence-band top is the perfect cell's highest level, moved by r²SCAN's step from its k-point to the true top, and the gap of 4.9 eV is HSE06's by our DFT code.", "Each charge's spin was chosen in PBEsol, at a k-point that splits degenerate levels, so a higher one may be the true one. Only the nearest neighbours are listed, so longer bonds may be left out.", "The remaining notes are on the crystal's structure and ground state.", "The gap in r²SCAN is typically 20 to 30% too narrow, by our tests."], "caution": "Some of these results are doubtful; see the notes after them.", "structure": {"cell": {"a": 11.437, "b": 3.125, "c": 5.41, "beta": 118.23}, "sites": [["Ga", "2a", 0, 0, 0], ["Al", "2a", 0.2479, 0, 0.5825], ["Al", "2a", 0.4992, 0, 0.4999], ["Al", "2a", 0.7503, 0, 0.0836], ["N", "2a", 0.1937, 0, 0.1936], ["N", "2a", 0.4357, 0, 0.7633], ["N", "2a", 0.6886, 0, 0.6899], ["N", "2a", 0.9389, 0, 0.2791]], "relaxed_in": "r²SCAN", "starting_structure": "an ordered model of a disordered alloy, made by putting other elements into a structure from the Materials Project or the Crystallography Open Database and relaxing it with the learned potential PET-OMat"}, "values": {"host_band_gap_eV": 4.89, "stable_charges": [3, 1, 0, -1], "transition_levels": [{"charges": "+3/+1", "above_valence_band_eV": 0.18, "below_conduction_band_eV": 4.71}, {"charges": "+1/0", "above_valence_band_eV": 0.69, "below_conduction_band_eV": 4.2}, {"charges": "0/-1", "above_valence_band_eV": 1.48, "below_conduction_band_eV": 3.41}]}, "ground_state": {"method": "r²SCAN", "program": "our DFT code", "energy_above_hull_meV_per_atom": 5, "magnetic_order": "none"}, "notes_on_the_results": {"notes": ["Charges from +3 to −1 were calculated, in a supercell of 64 atoms whose images lie 9.7 Å apart. There, at one mean-value k-point, away from Γ, VASP relaxed 17 defect structures with PBEsol, and then, with r²SCAN, the best at each charge that the defect held. A relaxation stops, often at its first step in the second functional, once it is predicted to gain under 4 meV more in the first or 8 meV in the second, and that gain is counted. One that runs out of steps may have up to 50 meV left. The size correction (after Kumagai and Oba) uses a static permittivity of 8.1 to 9.4 by axis. Of three sites it is on the one that is lowest at a charge of −1, by 0.17 and 0.35 eV in PBEsol. Its other charges were started only there, and on another site its levels may differ. Of the four sites that N has, only three were calculated.", "As the Fermi level rises through the gap, the defect's charge goes from +3 to +1, then 0, then −1. (+3/+1) lies 0.18 eV above the valence-band top and 4.71 eV below the conduction-band bottom. It takes more than one electron at once (negative U), and there the charge +2 lies 0.30 eV higher. (+1/0) lies 0.69 eV above the valence-band top and 4.20 eV below the conduction-band bottom. (0/−1) lies 1.48 eV above the valence-band top and 3.41 eV below the conduction-band bottom.", "Counting from the valence-band top, the study from r²SCAN's energies, in the same gap, has (+2/+1) at 0.19 eV; (+1/0) unsettled at 0.90 eV; (0/−1) at 1.67 eV. That study's energy at a charge of 0 isn't plain r²SCAN's, whose self-interaction tends to spread a carrier. The trapped hole's energy is taken from its orbital, as calculated in the same structure without that carrier.", "At a charge of −1, it has 2 Al at 1.90 Å and 2 Ga at 1.90 Å, where N had 2 Al at 1.89 Å and 2 Ga at 1.93 Å. At a charge of 0, with one unpaired electron and 51% of the atoms' spin on one C, it has 2 Ga at 1.94 Å and 2 Al at 1.98 Å, where N had 2 Al at 1.89 Å and 2 Ga at 1.93 Å. At a charge of +1, with two unpaired electrons and 43% of the atoms' spin on one C, it has 2 Al at 1.97 to 2.05 Å and 2 Ga at 2.03 Å, where N had 2 Al at 1.89 Å and 2 Ga at 1.93 Å. At a charge of +3, it has 1 N at 1.42 Å and 2 Al at 1.97 Å, where N had 2 Al at 1.89 Å and 2 Ga at 1.93 Å, and lies 0.9 Å off the site, and one N atom has moved 0.7 Å towards the defect's site.", "At a charge of +3, HSE06 leaves a force of 0.8 eV/Å, net of any in the perfect cell, on an atom, so that state might gain up to some tenths of an eV by relaxing. With self-interaction taken out, the study in r²SCAN traps a hole 1.67 eV from the valence-band top, at a charge of 0. Methods can differ by half an eV or more on such a carrier, even on one structure.", "That near the valence-band top, and at so high a charge, (+3/+1) may not lie in the gap at all, given the error of the correction for the cell's size.", "HSE06 often makes so wide a gap too narrow, by a few tenths of an eV or, in the widest, by over 2 eV, so levels may lie further from one edge or both than is given, and one just inside the true gap may be missed.", "Another form of this crystal is 3 meV per atom lower, so this one may be unstable to a distortion that this supercell can't hold."]}, "run_times": {"this_property": ["Our DFT code, r²SCAN single point (8 atoms, 120 k-points): 4 s on 4 vCPUs (Intel Xeon 6975P-C).", "Our DFT code, HSE06 single point (8 atoms, 72 k-points): 10 s on 16 vCPUs (AMD EPYC).", "Our DFT code, r²SCAN single point with band energies (8 atoms, 243 k-points, bands at 4 k-points): 7 s on 4 vCPUs (AMD EPYC 9R45).", "Our DFT code, r²SCAN DFPT Γ-point phonons, permittivity and Born charges with their ground state (8 atoms, 120 k-points, further k-points of its own for the field's response): 43 s on 4 vCPUs (Intel Xeon Platinum 8488C).", "pydefect, finite-size charge corrections, 29 runs: 2 to 3 s each on 4 vCPUs, summing to 63 s.", "Its runs, timed or not, include those on the perfect crystal, and the semilocal search for the defect's structures."]}}